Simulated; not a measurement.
{"formula": "Li2GaAlS4", "space_group": "I-4", "property": "refractive index and optical absorption", "method": {"name": "r²SCAN by independent particles, moved to HSE06's gap, without excitons, local fields, phonons or spin–orbit coupling", "program": "dft", "known_error": "In our tests on 54 crystals with direct gaps over 1.2 eV, it missed the refractive index measured below the gap by 3% on average, while Abbe numbers were about a quarter too high, and absorption near the edge was often only half the measured."}, "notes": ["The remaining notes are on the crystal's structure and ground state.", "The gap in r²SCAN is typically 20 to 30% too narrow, by our tests."], "values": {"refractive_index_at_long_wavelengths": 2.09, "electronic_permittivity": 4.38, "refractive_index_at_589_nm": 2.16, "refractive_index_at_589_nm_by_polarisation": {"across c": 2.15, "along c": 2.17}, "birefringence_at_long_wavelengths": 0.011, "birefringence_at_589_nm": 0.016, "abbe_number": 24, "onset_of_direct_absorption_at_1_per_μm_eV": 4.76, "onset_above_band_gap_eV": 0.19, "onset_of_direct_absorption_at_10_per_μm_eV": 5.04, "direct_absorption_at_589_nm_per_μm": 0, "efficiency_of_an_ideal_solar_cell_0.5_μm_thick_by_direct_absorption_percent": 0.0}, "structure": {"cell": {"a": 5.576, "c": 10.235}, "sites": [["Li", "2a", 0, 0, 0], ["Li", "2c", 0, 0.5, 0.25], ["Ga", "2b", 0, 0, 0.5], ["Al", "2d", 0, 0.5, 0.75], ["S", "8g", 0.2254, 0.2514, 0.6263]], "relaxed_in": "r²SCAN", "starting_structure": "a calculated one from the Open Quantum Materials Database"}, "ground_state": {"method": "r²SCAN", "program": "dft", "energy_above_hull_meV_per_atom": 2, "magnetic_order": "none"}, "notes_on_the_results": {"notes": ["Every transition is moved up by 0.57 eV, which makes the least direct gap 4.57 eV, as in HSE06. That is also its band gap.", "The transition across r²SCAN's least direct gap, at Γ, is forbidden or nearly so: its Kane energy 2|p|²/m is under 0.01 eV. The first transition at that point whose mean Kane energy is 1 eV or more lies 0.12 eV higher.", "Some polarisation reaches 1 per μm at 4.70 eV, and at 4.86 eV all of them do, a spread of 0.16 eV. By axis, it is first reached at 4.86 eV across c and 4.70 eV along c.", "Up to 12 eV, the mean ε₂, smoothed by 0.1 eV, has a peak of 8.9 at 7.3 eV.", "The onsets share the error of HSE06's gap. In our tests on crystals other than halides to which it gave 4 to 6 eV, HSE06 missed 14 measured band gaps by 0.4 eV on average, nearly always too narrow, and 28 edges of absorption by as much, either way."]}, "run_times": {"this_property": ["HSE06 single point with band energies (8 atoms, 32 k-points, bands at 2 k-points): 8 s on 16 vCPUs (AMD EPYC).", "r²SCAN single point with independent-particle optics (8 atoms, 5×5×5 k-mesh, 55 bands, k·p interpolation between the k-points): 47 s on 4 vCPUs (Intel Xeon).", "r²SCAN single point with independent-particle optics (8 atoms, 5×5×5 k-mesh, 1 k-point for the optics, 17 empty bands): 17 s on 4 vCPUs (Intel Xeon).", "Together these used 6.4 vCPU-minutes."]}}